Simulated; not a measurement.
{"formula": "CuInTiS3", "space_group": "Cmcm", "property": "relaxed structure and formation energy", "method": {"name": "r²SCAN", "program": "dft", "known_error": "On compounds other than oxides and halides in our tests, it missed measured formation enthalpies by 0.06 eV per atom and volumes by 1.6% on average. Its competing phases and elements may have used any of our builds. Put on one zero, their energies agreed within 0.13 meV per atom in nine of ten, but about one magnetic run in fifty ended in another state."}, "notes": ["A learned potential took the relaxation's first steps, and DFT finished it. No distortion of lower symmetry was looked for, except any that an order of spins or orbitals brings, so the crystal may be unstable against one.", "The hull is built from a list of measured and predicted phases of these elements, in the same method. Most of those were relaxed by a learned potential and then loosely by DFT, which in a few left the potential's cell as it was.", "In our tests the cohesive energies of 22 transition metals missed by 0.4 eV per atom on average, and a compound carries its elements' errors in proportion.", "A label such as S1 counts that element's sites, in the structure's order.", "Our list of phases has no other structure of this formula, so none was compared.", "r²SCAN puts Cu's and Ag's filled d levels too high, so such a compound's gap is typically 0.6 to 1.1 eV too narrow, and can close."], "caution": "Some of these results are doubtful; see the notes after them.", "structure": {"cell": {"a": 3.555, "b": 13.75, "c": 9.448}, "sites": [["Cu", "4c", 0, 0.4586, 0.25], ["In", "4c", 0, 0.7379, 0.25], ["Ti", "4a", 0, 0, 0], ["S", "4c", 0, 0.0622, 0.25], ["S", "8f", 0, 0.378, 0.0442]], "relaxed_in": "r²SCAN", "before_relaxation": {"source": "a calculated one from the Open Quantum Materials Database", "space_group": "Cmcm", "cell": {"a": 3.547, "b": 13.608, "c": 9.401}, "sites": [["Cu", "4c", 0, 0.4611, 0.25], ["In", "4c", 0, 0.7467, 0.25], ["Ti", "4a", 0, 0, 0], ["S", "4c", 0, 0.0664, 0.25], ["S", "8f", 0, 0.3759, 0.0445]]}}, "values": {"formation_energy_eV_per_atom": -0.933, "energy_above_hull_meV_per_atom": 95, "cohesive_energy_eV_per_atom": 4.24, "band_gap_eV": 0.0, "states_at_fermi_level_per_eV_per_atom": 0.03, "unenhanced_sommerfeld_coefficient_mJ_per_K2_per_mol_of_atoms": 0.07, "density_g_per_cm3": 4.64, "volume_Å3_per_atom": 19.24, "magnetic_order": "none", "dimensions_of_bonding": 3, "is_polar": false, "nearest_neighbours_Å": {"Cu–S": 2.24, "Ti–S": 2.48, "In–S": 3.0}, "neighbours": {"Cu": "4 S (2 at 2.24 and 2 at 2.28 Å), 4 Ti at 3.01 Å and 2 In at 3.52 Å [CuS₄ tetrahedron, angles 103 to 121°]", "In": "8 S (2 at 3.00, 2 at 3.20 and 4 at 3.26 Å), 2 Cu at 3.52 Å and 2 In at 3.55 Å", "Ti": "6 S (4 at 2.48 and 2 at 2.51 Å) and 4 Cu at 3.01 Å [TiS₆ octahedron, angles 86 to 94°]", "S1": "2 Cu at 2.28 Å (103° apart), 2 Ti at 2.51 Å and 2 In at 3.00 Å", "S2": "1 Cu at 2.24 Å, 2 Ti at 2.48 Å and 3 In (1 at 3.20 and 2 at 3.26 Å)"}, "shortest_distances_of_other_pairs_Å": {"Cu–Cu": 3.55, "Ti–Ti": 3.55}, "lowest_mixture_of_other_formulas": [{"formula": "CuTi2S4", "space_group": "Fd-3m", "share_of_atoms": 0.583, "formation_energy_eV_per_atom": -1.359, "structure_is_from": "the Materials Project"}, {"formula": "InS", "space_group": "P6_3/mmc", "share_of_atoms": 0.333, "formation_energy_eV_per_atom": -0.707, "structure_is_by_analogy": true}, {"formula": "Cu", "share_of_atoms": 0.083}], "energy_above_that_mixture_meV_per_atom": 95}, "notes_on_the_results": {"notes": ["The states at the Fermi level are averaged over about 0.1 eV. Its bands overlap so little that this average may be what gives it most of them, so they and the Sommerfeld coefficient are only rough.", "Through its 4 S, Cu shares edges with 3 In and 4 Ti, and corners with 2 Cu (Cu–S–Cu 103°) and 4 In. Through its 8 S, In shares faces with 2 In, edges with 3 Cu, 4 In and 6 Ti, and corners with 4 Cu and 4 Ti. Through its 6 S, Ti shares edges with 4 Cu, 6 In and 2 Ti, and corners with 4 In and 2 Ti (Ti–S–Ti 140°).", "The formation energy is relative to fcc Cu, tetragonal In, ω-Ti (lower in r²SCAN than its usual form) and orthorhombic S₈.", "The InS in the mixture lies 5 meV per atom below a measured form, which is in space group Pnnm (COD 1540925).", "No lower state came from starting with parallel spins.", "Any gap is under 0.05 eV, as the valence and conduction bands touch or nearly do."]}, "run_times": {"relaxation_and_ground_state": ["The learned potential PET-MAD, first guess at the structure, which DFT may not use (12 atoms): 14 s on 4 vCPUs (AMD EPYC).", "r²SCAN single point, 4 runs (12 atoms): from 12 s (144 k-points, light settings) to 21 s (144 k-points, spin-polarised, light settings) on 4 vCPUs (AMD EPYC), summing to 67 s.", "r²SCAN relaxation, 2 runs (12 atoms): 12 s (432 k-points, 2 steps) and 14 s (180 k-points, 7 steps) on 16 vCPUs (AMD EPYC).", "r²SCAN single point with band energies, 2 runs (12 atoms, 240 k-points): 13 s (bands at 172 k-points) and 19 s (bands at 599 k-points) on 16 vCPUs (AMD EPYC).", "r²SCAN single point with band energies, 2 runs (12 atoms, 240 k-points): 19 s (bands at 15 k-points) and 20 s (bands at 8 k-points) on 4 vCPUs (AMD EPYC).", "Together these used 23 vCPU-minutes."]}}